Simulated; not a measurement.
{"material": "amorphous SiO₂/largely crystalline HfO₂ with an oxide layer of 50% Ga and 50% Tc", "family": "dipole layers between amorphous silica and largely crystalline hafnia", "design": {"dopant": "Ga", "codopant": "Tc", "share": 50}, "added_cations_1e14_per_cm2": {"Ga": 3.63, "Tc": 3.63}, "method": "Learned potentials made this structure. NEP89 quenched the two films, and PET-MAD relaxed them, and then, with every mass set to 25 u, melted the middle of the stack at 5000 K, held it at 3200 K for 4.5 ps, cooled it to 1400 K in 9 ps and then to 100 K, and relaxed it. r²SCAN at 500 eV (PAW, Γ point, dipole correction) then relaxed it for up to 12 steps, towards 0.12 eV/Å. Atoms tagged 0 stayed where the potentials put them, and those tagged 2 moved as one body. The undoped stacks' and crystalline oxides' values were calculated beforehand in the DFT code, with the same PAW files. A threshold shift is the vacuum step of a blank, which is the same stack with a layer of HfO₂, less this stack's. In trials with Tc alone, no chain of bonds joined the silica to the hafnia in 8 of 11 cells. The shift of such a cell is that of two separate faces with the oxide between them, and not of a bonded gate stack.", "check_against_measurements": "This method missed its check: for six elements, differences between mean shifts were 0.32 V off, where 0.25 was allowed and predicting no change gives 0.44. That supports a large change's direction, and not its size. The other quantities are unchecked. No measured shift was compared for Ga. No measured shift was compared for Tc.", "limits": "There is no silicon channel, gate metal or fixed charge, and the layer was put at the interface by hand. The potentials have no explicit long-range electrostatics. PET-MAD's energies favour large dipoles more than r²SCAN's do, so it probably exaggerates differences between layers. The slab's free faces can set its gap. The melt's height is fixed by an assumed volume for each oxide, which the added thickness mostly repeats.", "note": "This is one small glass. Its step scatters from glass to glass by 0.6 to 1.2 V, depending on the layer, so only the mean of many is a prediction. A state's shares are as the DFT code divides it among the atoms, and another division would give other shares.", "zero_of_the_shifts": "The blank only adds HfO₂ to HfO₂, which should shift nothing, yet its vacuum step lies 0.26 ± 0.05 V from that of the stack with no layer, for an unknown cause. So the zero of these shifts is unsure by about that much, and those from the blank were mostly more negative than the measured ones. This layer's mean shift is negative from the blank and positive from the stack with no layer, so the calculation doesn't show which way it moves a threshold.", "threshold_shift_of_all_cells_V": {"mean": -0.066, "standard_error": 0.079, "cells": 108, "mean_from_the_stack_with_no_layer": 0.228}, "left_out_of_the_mean_because": "the gap was under 0.2 eV", "r2SCAN": {"vacuum_step_hafnia_less_silica_eV": -3.129, "slab_gap_eV": 0.054, "highest_filled_state_shares": {"O": 0.96, "Si": 0.04, "Hf": 0.0, "Tc": 0.0, "Ga": 0.0}, "lowest_empty_state_shares": {"O": 0.51, "Si": 0.0, "Hf": 0.04, "Tc": 0.44, "Ga": 0.0}, "threshold_shift_V": 1.271, "largest_force_left_eV_per_angstrom": 0.125, "dopants": {"Ga": {"effective_coordination_number": 3.39, "oxygen_bond_angstrom": 1.802, "share_of_its_oxygens_on_Si": 0.64, "share_of_its_oxygens_on_Hf": 0.36}, "Tc": {"effective_coordination_number": 4.35, "oxygen_bond_angstrom": 1.757, "share_of_its_oxygens_on_Si": 0.11, "share_of_its_oxygens_on_Hf": 0.44}}, "Si_O_Si_bridges": 41, "oxygens_on_one_Si": 14, "O_O_bonds": 0}, "structure_from_the_learned_potentials": {"cell_angstrom": [10.5, 10.5, 31.0], "elements": "O O Si O Si O O O O O Si Si O O O O O O O Si O O Si O O O O O Si O O O O Si O Si O Si O O Si O O O Si O O O Si O Si Si Si Si Si O O O O O O O O O Si Si Si Si O Si O Si Hf O O O Hf Hf O O O O O O Hf Hf O O O O O O O O O O O O O O O Hf Hf O O Hf Hf O O Hf Hf O O O Hf O O Hf Hf Hf O Hf O O O O O Hf O O Hf Hf O Hf O O O O Hf Hf O O Hf Hf O O Tc O O O O O O O Tc Ga O O Tc O Tc O O O O O O Ga O Ga O Ga", "tags": "0001001101111000001110110011010100000101011001001011111111001111100000001122122121212221211112212222221121111222212211221121211222112111121211121111111111111111111111111111", "positions_angstrom": [[3.497, 2.172, 6.416], [4.709, 10.22, 8.743], [0.591, 2.062, 8.778], [7.317, 2.466, 9.271], [2.102, 1.363, 6.426], [1.678, 7.81, 5.318], [0.797, 2.21, 10.355], [4.452, 5.106, 13.013], [9.574, 1.588, 8.434], [8.55, 0.395, 10.625], [7.039, 3.934, 9.797], [8.99, 5.329, 11.587], [5.947, 3.941, 10.961], [1.025, 2.388, 5.761], [9.637, 4.157, 6.509], [4.038, 8.484, 5.97], [7.383, 0.137, 8.385], [5.687, 0.768, 6.576], [4.842, 8.496, 10.722], [3.337, 5.159, 11.806], [9.712, 6.476, 10.704], [10.448, 8.305, 9.051], [4.534, 1.034, 9.704], [8.476, 4.319, 10.437], [1.365, 6.654, 7.699], [8.922, 6.267, 8.13], [8.076, 8.3, 9.946], [2.347, 7.883, 9.957], [2.509, 8.99, 6.076], [9.447, 8.996, 12.189], [2.26, 10.498, 5.551], [3.127, 1.236, 10.438], [4.19, 7.248, 8.347], [8.236, 1.189, 9.253], [9.948, 6.637, 5.783], [6.011, 10.142, 7.717], [7.526, 5.428, 6.089], [3.908, 7.462, 9.93], [5.747, 3.474, 6.491], [4.423, 9.856, 12.902], [4.978, 2.168, 7.031], [7.694, 5.81, 12.472], [10.129, 4.707, 12.551], [4.911, 2.234, 8.674], [9.001, 5.64, 6.638], [6.912, 9.318, 12.067], [5.216, 6.1, 6.451], [1.629, 1.094, 7.975], [0.822, 5.547, 13.347], [0.963, 3.523, 8.138], [5.421, 9.699, 11.651], [9.234, 7.296, 9.392], [2.954, 9.576, 13.506], [2.178, 2.312, 11.208], [8.293, 9.378, 11.201], [4.079, 6.033, 10.646], [8.282, 5.974, 18.188], [2.914, 3.75, 11.138], [6.573, 4.87, 8.544], [2.074, 9.091, 7.629], [2.53, 0.128, 14.575], [5.548, 0.646, 10.906], [1.422, 4.483, 14.401], [1.827, 1.951, 12.709], [4.328, 0.569, 17.398], [6.244, 4.941, 6.937], [4.938, 7.596, 6.979], [1.471, 7.997, 8.624], [6.199, 8.6, 7.251], [1.042, 6.544, 6.1], [1.518, 5.007, 5.816], [0.704, 3.779, 6.536], [9.891, 8.779, 21.529], [4.355, 7.229, 17.064], [6.294, 6.379, 23.866], [9.794, 3.856, 23.677], [4.576, 6.179, 20.413], [8.044, 5.264, 24.159], [8.04, 9.143, 25.612], [4.69, 2.505, 21.605], [6.294, 3.855, 23.675], [8.041, 5.011, 21.987], [2.794, 6.379, 23.868], [9.465, 2.12, 20.037], [4.544, 5.265, 24.158], [1.042, 0.016, 24.144], [8.047, 6.704, 25.679], [4.968, 9.958, 16.266], [9.793, 1.136, 23.858], [6.26, 4.966, 20.057], [4.473, 7.674, 21.783], [8.939, 10.005, 17.346], [2.911, 7.366, 19.715], [4.541, 9.144, 25.616], [4.544, 6.703, 25.682], [8.044, 7.792, 21.739], [6.291, 9.107, 23.663], [4.542, 3.89, 25.628], [9.794, 6.382, 23.857], [4.542, 1.448, 25.673], [9.794, 9.11, 23.661], [6.295, 7.854, 25.249], [4.864, 1.1, 20.059], [9.508, 10.262, 20.181], [2.794, 9.105, 23.662], [8.031, 6.286, 20.272], [9.816, 3.588, 21.587], [4.117, 10.025, 18.702], [9.788, 4.888, 20.089], [1.043, 5.264, 24.157], [9.794, 7.852, 25.244], [1.044, 3.89, 25.629], [1.043, 1.448, 25.675], [2.872, 1.753, 20.105], [2.794, 7.853, 25.25], [2.793, 1.131, 23.857], [5.837, 7.759, 14.949], [1.367, 0.362, 16.248], [9.794, 2.598, 25.257], [6.293, 2.597, 25.255], [2.851, 4.869, 20.138], [0.91, 0.928, 19.994], [8.042, 3.89, 25.631], [6.654, 10.317, 20.105], [2.792, 3.855, 23.674], [1.77, 9.575, 19.883], [1.03, 10.212, 22.058], [4.542, 0.015, 24.143], [1.039, 6.703, 25.679], [6.293, 1.131, 23.861], [6.364, 3.664, 21.575], [2.811, 3.388, 21.488], [8.043, 1.448, 25.677], [2.712, 8.853, 21.558], [1.15, 7.582, 21.767], [4.622, 4.991, 22.054], [8.012, 10.293, 22.094], [1.042, 9.143, 25.615], [1.029, 6.109, 20.272], [8.043, 0.018, 24.143], [10.415, 9.519, 14.962], [3.293, 8.139, 14.485], [6.249, 8.828, 21.494], [2.793, 2.597, 25.253], [0.339, 1.806, 15.366], [0.233, 6.903, 13.929], [4.497, 8.299, 15.772], [0.736, 5.84, 18.121], [0.976, 2.458, 21.53], [1.829, 9.075, 12.52], [5.285, 1.599, 18.131], [9.638, 3.494, 17.718], [9.616, 5.373, 15.868], [9.85, 7.38, 20.042], [8.098, 1.028, 20.656], [6.075, 5.12, 12.299], [6.24, 7.438, 19.986], [8.315, 7.788, 15.867], [8.77, 9.403, 15.778], [3.076, 1.282, 16.78], [9.706, 5.152, 17.516], [1.002, 4.94, 22.002], [6.726, 2.21, 20.099], [2.013, 5.921, 12.294], [8.092, 2.364, 22.056], [7.579, 10.268, 14.965], [0.778, 0.876, 18.103], [0.265, 8.574, 13.281], [4.503, 10.205, 21.744], [2.698, 8.78, 18.502], [2.3, 8.989, 16.801], [1.14, 2.743, 14.147]]}, "structure_after_r2SCAN": {"cell_angstrom": [10.5, 10.5, 31.0], "elements": "O O Si O Si O O O O O Si Si O O O O O O O Si O O Si O O O O O Si O O O O Si O Si O Si O O Si O O O Si O O O Si O Si Si Si Si Si O O O O O O O O O Si Si Si Si O Si O Si Hf O O O Hf Hf O O O O O O Hf Hf O O O O O O O O O O O O O O O Hf Hf O O Hf Hf O O Hf Hf O O O Hf O O Hf Hf Hf O Hf O O O O O Hf O O Hf Hf O Hf O O O O Hf Hf O O Hf Hf O O Tc O O O O O O O Tc Ga O O Tc O Tc O O O O O O Ga O Ga O Ga", "tags": "0001001101111000001110110011010100000101011001001011111111001111100000001122122121212221211112212222221121111222212211221121211222112111121211121111111111111111111111111111", "positions_angstrom": [[3.497, 2.172, 6.416], [4.709, 10.22, 8.743], [0.591, 2.062, 8.778], [7.302, 2.45, 9.321], [2.102, 1.363, 6.426], [1.678, 7.81, 5.318], [0.814, 2.201, 10.364], [4.48, 5.165, 13.024], [9.574, 1.588, 8.434], [8.571, 0.388, 10.624], [7.025, 3.934, 9.79], [8.994, 5.32, 11.567], [5.935, 3.951, 10.962], [1.025, 2.388, 5.761], [9.637, 4.157, 6.509], [4.038, 8.484, 5.97], [7.383, 0.137, 8.385], [5.687, 0.768, 6.576], [4.86, 8.438, 10.758], [3.333, 5.143, 11.844], [9.74, 6.463, 10.707], [10.448, 8.305, 9.051], [4.546, 1.021, 9.712], [8.46, 4.328, 10.422], [1.365, 6.654, 7.699], [8.922, 6.267, 8.13], [8.11, 8.285, 9.987], [2.349, 7.905, 9.965], [2.509, 8.99, 6.076], [9.555, 9.055, 12.213], [2.26, 10.498, 5.551], [3.141, 1.218, 10.456], [4.19, 7.248, 8.347], [8.236, 1.189, 9.253], [9.948, 6.637, 5.783], [6.011, 10.142, 7.717], [7.526, 5.428, 6.089], [3.897, 7.441, 9.929], [5.747, 3.474, 6.491], [4.546, 9.723, 13.011], [4.978, 2.168, 7.031], [7.71, 5.816, 12.465], [10.113, 4.639, 12.513], [4.911, 2.234, 8.674], [9.001, 5.64, 6.638], [6.973, 9.297, 12.08], [5.216, 6.1, 6.451], [1.629, 1.094, 7.975], [0.782, 5.434, 13.357], [0.963, 3.523, 8.138], [5.465, 9.638, 11.674], [9.25, 7.283, 9.388], [3.149, 9.402, 13.731], [2.172, 2.242, 11.254], [8.358, 9.374, 11.219], [4.0, 5.992, 10.63], [8.616, 5.711, 18.658], [2.91, 3.68, 11.307], [6.573, 4.87, 8.544], [2.074, 9.091, 7.629], [2.763, -0.05, 14.848], [5.528, 0.597, 10.944], [1.348, 4.342, 14.409], [1.819, 1.771, 12.75], [4.602, 0.133, 17.809], [6.244, 4.941, 6.937], [4.938, 7.596, 6.979], [1.471, 7.997, 8.624], [6.199, 8.6, 7.251], [1.042, 6.544, 6.1], [1.518, 5.007, 5.816], [0.704, 3.779, 6.536], [10.223, 8.402, 21.98], [4.343, 6.829, 17.309], [6.608, 5.947, 24.319], [10.108, 3.424, 24.13], [4.873, 5.802, 20.853], [8.358, 4.831, 24.612], [8.354, 8.71, 26.065], [4.99, 2.102, 22.034], [6.608, 3.422, 24.128], [8.356, 4.584, 22.421], [3.108, 5.946, 24.321], [9.684, 1.746, 20.422], [4.857, 4.832, 24.611], [1.356, -0.416, 24.597], [8.361, 6.272, 26.132], [5.252, 9.543, 16.693], [10.107, 0.703, 24.311], [6.558, 4.582, 20.507], [4.769, 7.265, 22.241], [9.353, 10.341, 17.353], [3.225, 7.027, 20.146], [4.855, 8.711, 26.069], [4.858, 6.271, 26.135], [8.346, 7.412, 22.189], [6.605, 8.675, 24.116], [4.856, 3.458, 26.081], [10.108, 5.949, 24.31], [4.856, 1.016, 26.126], [10.108, 8.678, 24.114], [6.608, 7.421, 25.702], [5.131, 0.694, 20.493], [9.787, 9.898, 20.611], [3.108, 8.672, 24.115], [8.343, 5.914, 20.723], [10.133, 3.226, 22.025], [4.327, 9.63, 19.134], [10.124, 4.51, 20.524], [1.357, 4.832, 24.61], [10.108, 7.419, 25.697], [1.358, 3.458, 26.082], [1.357, 1.015, 26.128], [3.168, 1.367, 20.559], [3.108, 7.421, 25.702], [3.107, 0.698, 24.31], [6.03, 7.348, 15.341], [1.632, 0.152, 16.561], [10.108, 2.165, 25.71], [6.607, 2.164, 25.708], [3.152, 4.486, 20.603], [1.218, 0.558, 20.383], [8.356, 3.457, 26.084], [6.995, 9.93, 20.551], [3.106, 3.422, 24.126], [1.96, 9.161, 20.287], [1.354, 9.802, 22.507], [4.856, -0.418, 24.596], [1.353, 6.27, 26.132], [6.607, 0.699, 24.314], [6.637, 3.294, 22.024], [3.098, 2.994, 21.941], [8.357, 1.016, 26.13], [3.01, 8.474, 21.969], [1.484, 7.183, 22.23], [4.932, 4.578, 22.494], [8.35, 9.912, 22.533], [1.356, 8.71, 26.068], [1.351, 5.738, 20.729], [8.357, -0.415, 24.596], [10.607, 9.374, 15.086], [3.53, 7.993, 14.72], [6.543, 8.412, 21.942], [3.107, 2.164, 25.706], [0.789, 1.682, 15.657], [0.171, 6.788, 13.949], [4.667, 7.938, 16.079], [1.09, 5.647, 18.612], [1.253, 2.054, 21.938], [1.979, 8.935, 12.782], [5.56, 1.156, 18.579], [10.023, 3.35, 17.913], [10.02, 5.479, 16.306], [10.161, 7.005, 20.538], [8.394, 0.66, 21.135], [6.093, 5.123, 12.291], [6.541, 7.058, 20.439], [8.469, 7.92, 16.377], [9.0, 9.458, 15.943], [3.409, 0.91, 17.128], [10.071, 5.019, 17.898], [1.316, 4.515, 22.457], [7.039, 1.811, 20.548], [2.004, 5.873, 12.372], [8.412, 1.928, 22.531], [7.818, 10.215, 15.024], [1.162, 0.654, 18.503], [0.316, 8.458, 13.306], [4.806, 9.795, 22.152], [2.883, 8.398, 18.86], [2.495, 8.755, 17.168], [1.3, 2.574, 14.244]]}, "run_times": ["melt and quench of 2 cells with the learned potential PET-MAD, 64 runs (172 atoms): 3,094 to 6,171 s each on 4 vCPUs (AMD EPYC, Intel Xeon).", "r²SCAN relaxation, 128 runs (172 atoms): 133 to 1,219 s each on 16 vCPUs (AMD EPYC, Intel Xeon).", "HSE06 single point, 4 runs (172 atoms): 680 to 1,584 s each on 16 vCPUs (AMD EPYC, Intel Xeon)."]}